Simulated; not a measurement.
{"title": "On bare rutile TiO₂(110), one Ti atom takes 1 tfac", "sort": "removal by an acid", "process": "A model of a step in thermal atomic layer etching. Materials and reagents are varied systematically, so this pair needn't be a known or workable etch.", "surface": "bare rutile TiO₂(110). The reacting atom is one of the top Ti atoms, chosen for its low coordination. It starts with 5 O as neighbours.", "notation": "Each energy is that of its equation's right side less the left, so it's negative where energy is released. What isn't in square brackets is a gas. tfac is trifluoroacetylacetonate.", "series": [{"series": "On oxides, a metal atom takes 1 tfac", "what_changes": "the surface", "here": "bare rutile TiO₂(110)"}, {"series": "On the (110) face of a rutile dioxide, a metal atom takes 1 tfac", "what_changes": "the compound", "here": "TiO₂"}, {"series": "On bare rutile TiO₂(110), one Ti atom takes 1 of an anionic ligand", "what_changes": "the ligand", "here": "tfac"}, {"series": "On bare rutile TiO₂(110), one Ti atom takes one tfac after another", "what_changes": "their number", "here": 1}], "method": {"slab": "The slab was cut from the bulk crystal, with 3 trilayers, of which the lowest is held. Its back has split water, which stands in for the crystal below. For this record DFT relaxed all but the 54 held atoms of the slab's 126 (Ti₃₆H₁₂O₇₈), in a periodic cell of 10.97 by 10.97 Å at 72° (1.15 nm²) that is 30 Å high.", "dft": "Plane-wave PAW DFT in our DFT code, with a cutoff of 570 eV (around which the plane waves fade out), the Γ point alone, Gaussian smearing of 0.02 eV and a dipole correction. Each gas is one molecule in a box, at the same cutoff. Structures were converged on r²SCAN+rVV10's own forces, to 0.03 eV/Å unless a doubt says otherwise, by our optimiser, in which a learned potential only chooses the next point. Each energy is then a single point with a search for lower electronic states, magnetic ones included. The values in HSE06-D3(BJ), rev-vdW-DF2, RPBE and ωB97M-V are such single points on r²SCAN+rVV10's structures, and not those methods' own minima or saddles. RPBE has no dispersion term, so can put a state that dispersion binds, as it does a large adsorbed molecule, far too high.", "search": "Each changed surface was searched with the potential PET-MAD-S 1.6, learned from r²SCAN without spin, with D3(BJ) added, in 432 relaxations from random starts, short hot dynamics, ligands placed anew, hops of anions and hops of protons. Only forms in which every ligand is whole and bonded to the reacting atom, and no other metal atom has moved by over 1.6 Å, were counted. Those counts include a deeper search, from new starts and with more moves of anions, for the surface with 1 tfac on its Ti atom and 1 H on its O atoms. Molecules' shapes and spins were searched with the learned potential OrbMol-v2. DFT relaxed the lowest one or few of each, and its own lowest is given. A lower form may exist."}, "known_errors": ["This sort missed our check against whether acetylacetone etches oxide powders continuously, a little or not at all, which tests only an order. Over 9 cases, the energy of an atom's whole removal from one flat face in r²SCAN+rVV10 put 7 of 20 like pairs (35%) in the measured order, where the mark was 75% and chance gives 50%. So these energies alone don't tell which oxides an acid etches. No other acid was tested. Split afterwards, 4 of 6 pairs of one valence were right, but only 3 of the other 14. The likely reason is that these energies lack the entropy of the gas that is used up, and so favour a metal that takes more ligands.", "A search with twice the effort and another seed led DFT to a form of one of the changed surfaces over 0.1 eV lower in 11 of 46 repeated cases (by up to 1.33 eV). Those repeats were made without any deeper search. On halides, slabs with 1.5 to 2.1 times the atoms changed 12 cases' energies by 0.076 eV on average (2.1% of their mean size), and by at most 0.22. VASP, on the same structures and where it found the same total moments, changed 26 cases' energies by 0.035 eV on average (1.3% of their mean size), and by at most 0.18. A finer k-mesh changed 24 cases' energies by 0.007 eV on average (0.2% of their mean size), and by at most 0.08.", "With two or more ligands on the atom, one search alone can miss a far lower form. ", "Molecules and crystals passed our check of the changes between like cases, against measured or tabulated enthalpies, which include the vibrations that these energies lack. r²SCAN+rVV10's mean errors, with their shares of the enthalpies' mean size, were 0.17 eV (5%) for 19 sublimations of halides, 0.10 eV (9%) for 13 gaseous dimers and adducts, 0.31 eV (33%) for 9 gas reactions that each exchange two to four F for Cl (half of it from InF₃ alone) and 0.33 eV (35%) for 4 reactions that form gaseous acetylacetonates. In the first two groups its values mostly lie above the enthalpies. On r²SCAN+rVV10's structures the four shares were 4, 8, 50 and 52% in HSE06-D3(BJ); 11, 10, 39 and 46% in rev-vdW-DF2; 43, 42, 41 and 53% in RPBE; 4, 5, 35 and 24% in ωB97M-V.", "Energies are electronic ones, extrapolated to no smearing, with no zero-point, thermal or entropy terms and no spin–orbit coupling. They hold for this slab and coverage, and the slab's size wasn't varied for this case.", "These are differences between minima. No barrier was calculated, nor any decomposition of the ligands, and each gas is the one written molecule, though some would condense or form larger ones."], "doubts": ["Some of these results are doubtful; see the notes after them."], "values": [{"quantity": "energy to take up the last ligand from its acid", "definition": "[the starting surface] + Htfac → [the surface with 1 tfac on its Ti atom and 1 H on its O atoms]", "eV": {"r²SCAN+rVV10": -2.2, "HSE06-D3(BJ)": -2.19, "rev-vdW-DF2": -1.76, "RPBE": -0.12, "ωB97M-V": -2.32}, "agreement": "The 4 methods with dispersion agree on the sign, and span 0.56 eV, or 25% of r²SCAN+rVV10's value. RPBE, without dispersion, has the same sign as r²SCAN+rVV10."}], "states": {"about": "All of these are r²SCAN+rVV10's, unless a key names another method. An atom's number is its place in the cell, and a bonded neighbour is any atom within about 1.3 times the sum of the covalent radii. A slab's gap and edges are those of the whole thin slab at its k-points, surface states and underside included, so they aren't the material's own. The dipole is the whole cell's, and is positive where its positive end is on top. Numbers differ from state to state. Positions are those of the reacting atom, its ligands and their bonded neighbours, or of the atoms around a vacancy, with the vacuum along +z.", "each": [{"state": "the starting surface", "formula": "Ti₃₆H₁₂O₇₈", "bonded_neighbours_Å": {"Ti98": "O86 1.79, O110 1.94, O109 1.94, O119 1.94, O118 1.94"}, "bonds_that_tie_it_to_the_surface_Å": {"Ti98": [1.79, 1.94, 1.94, 1.94, 1.94]}, "bader_charges_e": {"Ti98": 2.33}, "gap_eV": {"r²SCAN+rVV10": 2.27, "HSE06-D3(BJ)": 3.43}, "band_edges_from_the_vacuum_eV": {"r²SCAN+rVV10": {"highest_filled": -7.53, "lowest_empty": -5.26}, "HSE06-D3(BJ)": {"highest_filled": -8.27, "lowest_empty": -4.84}}, "dipole_e_Å": -0.52, "positions_Å": "O86 2.40 1.74 12.84; Ti98 2.40 1.73 14.64; O109 0.49 1.84 14.97; O110 2.87 3.58 14.97; O118 1.93 -0.13 14.95; O119 4.31 1.62 14.95"}, {"state": "the surface with 1 tfac on its Ti atom and 1 H on its O atoms", "formula": "Ti₃₆C₅H₁₇O₈₀F₃", "other_starts_relaxed_by_dft_lie_higher_by_eV": [0.07, 0.07], "bonded_neighbours_Å": {"Ti98": "O110 1.93, O109 1.94, O119 1.96, O86 1.96, O118 1.98, O127 1.99", "H141": "O123 0.96"}, "bonds_that_tie_it_to_the_surface_Å": {"Ti98": [1.93, 1.94, 1.96, 1.96, 1.98]}, "ligands'_bonds_to_metal_atoms_Å": ["tfac: O127–Ti98 1.99, O136–Ti99 1.99"], "rise_from_its_starting_place_Å": 0.19, "bader_charges_e": {"Ti98": 2.39, "O127": -1.22, "O136": -1.24, "sum over the ligands": -0.61}, "gap_eV": {"r²SCAN+rVV10": 2.24, "HSE06-D3(BJ)": 3.24}, "band_edges_from_the_vacuum_eV": {"r²SCAN+rVV10": {"highest_filled": -6.8, "lowest_empty": -4.55}, "HSE06-D3(BJ)": {"highest_filled": -7.39, "lowest_empty": -4.16}}, "dipole_e_Å": -0.06, "positions_Å": "O86 2.37 1.73 12.87; Ti98 2.37 1.77 14.83; Ti99 4.78 3.48 14.83; O109 0.42 1.83 14.89; O110 2.84 3.64 14.78; O118 1.91 -0.15 14.87; O119 4.32 1.61 14.82; O123 2.89 6.04 16.11; O127 2.44 1.79 16.81; C128 3.06 1.31 17.80; C129 2.28 0.24 18.59; F130 1.69 0.82 19.66; F131 3.08 -0.73 19.05; F132 1.32 -0.31 17.85; C133 4.29 1.71 18.31; C134 5.06 2.76 17.81; C135 6.35 3.13 18.46; O136 4.70 3.49 16.82; H137 4.66 1.17 19.16; H138 7.16 3.00 17.74; H139 6.56 2.52 19.34; H140 6.32 4.18 18.74; H141 3.28 5.47 16.78"}, {"state": "Htfac", "formula": "C₅H₅O₂F₃", "bonded_neighbours_Å": {"H1": "O11 1.02"}, "bader_charges_e": {"H1": 0.65, "O11": -1.19}}]}, "notes_on_the_results": {"doubts": ["Binding on this face swings with the number of layers. On the bare slab, split water is bound about 0.1 eV (8%) more strongly than the mean for six and seven layers, and NH₃ within 2% of it. The slab's highest filled level lies in its lower half, about 0.3 eV inside the upper half's gap."]}, "run_times": ["r²SCAN+rVV10 relaxation in our DFT code, with the learned potential PET-MAD choosing the steps, 4 runs (126 to 141 atoms): 57 to 415 s each on 16 vCPUs (AMD EPYC, Intel Xeon).", "r²SCAN+rVV10 single point in our DFT code, with a search for lower electronic states, 4 runs (126 to 141 atoms): 87 to 262 s each on 16 vCPUs (AMD EPYC, Intel Xeon).", "search for low forms with the learned potential PET-MAD and D3(BJ), 4 runs (129 to 141 atoms): 1,236 to 6,318 s each on 16 vCPUs (AMD EPYC, Intel Xeon).", "search for low forms with the learned potential PET-MAD and D3(BJ) (126 atoms): 2,694 s on 32 vCPUs (AMD EPYC).", "rev-vdW-DF2 single point in our DFT code, with a search for lower electronic states, 2 runs (126 to 141 atoms): 41 to 133 s each on 16 vCPUs (AMD EPYC, Intel Xeon).", "RPBE single point in our DFT code, with a search for lower electronic states, 2 runs (126 to 141 atoms): 26 to 87 s each on 16 vCPUs (AMD EPYC, Intel Xeon).", "HSE06-D3(BJ) single point in our DFT code, with a search for lower electronic states (126 atoms): 19 s on one H200.", "ωB97M-V single point in our DFT code, with a search for lower electronic states (126 atoms): 35 s on one H100.", "HSE06-D3(BJ) single point in our DFT code, with a search for lower electronic states (141 atoms): 508 s on 16 vCPUs (AMD EPYC).", "ωB97M-V single point in our DFT code, with a search for lower electronic states (141 atoms): 3,336 s on 16 vCPUs (Intel Xeon).", "search for a molecule's low forms with the learned potential OrbMol-v2 (15 atoms): 101 s on 8 vCPUs (AMD EPYC).", "r²SCAN+rVV10 relaxation of a molecule in our DFT code, with the learned potential OrbMol-v2 choosing the steps (15 atoms): 47 s on 16 vCPUs (AMD EPYC).", "r²SCAN+rVV10 single point of a molecule in our DFT code, with a search for lower electronic states (15 atoms): 43 s on 16 vCPUs (AMD EPYC).", "rev-vdW-DF2 single point of a molecule in our DFT code, with a search for lower electronic states (15 atoms): 20 s on 16 vCPUs (AMD EPYC).", "RPBE single point of a molecule in our DFT code, with a search for lower electronic states (15 atoms): 10 s on 16 vCPUs (AMD EPYC).", "HSE06-D3(BJ) single point of a molecule in our DFT code, with a search for lower electronic states (15 atoms): 19 s on one H200.", "ωB97M-V single point of a molecule in our DFT code, with a search for lower electronic states (15 atoms): 22 s on one H200."]}